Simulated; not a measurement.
{"formula": "HgCl2", "space_group": "Pnma", "property": "a structure, formation energy and energy above competing phases from up to four learned potentials", "method": {"name": "a look by learned potentials, starting from the crystal as relaxed in r²SCAN+rVV10", "program": "UPET 0.3.1; MACE 0.3.16; ASE 3.30", "run_in": "the learned potential PET-MAD", "as_run": ["Learned potentials relaxed the crystal again, with its symmetry kept, so the structure and all values here come from their relaxations and not from DFT's. They give no moments and no gap. This is PET-MAD's structure."], "in_general": "Up to four learned potentials, and not DFT, relax the crystal, its elements and its likeliest competing phases: PET-MAD 1.6 and PET-OMATPES, which learned r²SCAN, and PET-OMat and MACE-MPA-0, which learned PBE. The first that suits it gives the values. None has dispersion or tells magnetic orders apart. For nine in ten dense, nonmagnetic crystals, volume was within 1% of r²SCAN's, and energy above competing phases within 25 meV per atom. ASE relaxes each structure, and our own scripts compare their energies. A gas is taken as a solid, with a fixed correction to r²SCAN's gas in the potentials that learned that functional.", "caveats": ["This crystal's bonds form no network in three dimensions. If its parts are held together only weakly, the volume can be far off, since the energy then changes little with the gaps between them and no potential has dispersion."]}, "notes": ["potential | learned from | space group | volume (Å³ per atom) | formation energy (eV per atom) | height above the lowest mixture (meV per atom) | height above the formula's lowest other listed structure (meV per atom)", "Fixed settings of the potentials' relaxations of a crystal and its competing phases, unless a run says otherwise: BFGS moves the atoms and the cell together, in steps of up to 0.15 Å, until the forces are under 0.003 eV/Å or ten energies in a row lie within 0.04 meV per atom. It stops after 300 steps, or fewer in a cell of over 20 atoms, and has then settled only if its energy moved by under 2 meV per atom in the last fifth of those steps."], "caution": "Some of these results are doubtful; see the notes after them.", "values": {"volume_in_a_learned_potential_at_its_own_relaxed_structure_in_Å³_per_atom": 28.66, "formation_energy_in_a_learned_potential_at_its_own_relaxed_structures_in_eV_per_atom": -0.795, "energy_above_competing_phases_in_a_learned_potential_at_its_own_relaxed_structures_in_meV_per_atom": -90}, "structure": {"cell": {"a": 12.642, "b": 5.863, "c": 4.269}, "sites": [["Hg", "4c", 0.1249, 0.25, 0.0462], ["Cl", "4c", 0.2676, 0.25, 0.3831], ["Cl", "4c", 0.4833, 0.25, 0.7941]], "relaxed_in": "r²SCAN+rVV10", "starting_structure": "a measured one from the Crystallography Open Database"}, "notes_on_the_results": {"notes": ["Learned potentials relaxed the crystal again, with its symmetry kept, so the structure and all values here come from their relaxations and not from DFT's. They give no moments and no gap. This is PET-MAD's structure.", "Relaxed HgCl₂: space group Pnma, 12 atoms in the primitive cell, 28.66 Å³ per atom, 5.24 g/cm³", "{\"group\": \"Pnma\", \"cell\": {\"a\": 13.005, \"b\": 6.155, \"c\": 4.296}, \"sites\": [[\"Hg\", \"4c\", 0.1289, 0.25, 0.0566], [\"Cl\", \"4c\", 0.2667, 0.25, 0.3937], [\"Cl\", \"4c\", 0.4924, 0.25, 0.7836]]}", "Neighbours: Hg has 2 Cl at 2.30 Å (179° apart) [4 more Cl at 3.34 to 3.44 Å]. Cl1 has 1 Hg at 2.30 Å. Cl2 has 1 Hg at 2.30 Å.", "The strongest bonds, judged by their lengths, form separate HgCl₂ groups, and the shortest contact between those is Hg–Cl at 3.34 Å.", "PET-MAD | r²SCAN | Pnma | 28.66 | −0.795 | −90 | 3", "PET-OMATPES | r²SCAN | Pnma | 28.38 | −0.763 | −86 | 3", "PET-OMat | PBE | Pnma | 33.54 | −0.595 | −60 | 9", "MACE-MPA-0 | PBE | Pnma | 33.69 | −0.602 | −54 | 7", "Each potential's energies are on its own scale. It relaxed the elements too, and the listed phases that were likeliest to compete: 2 compounds of other formulas and 2 other structures of this formula. In PET-MAD the energy above these competing phases is −90 meV per atom, which is the height above the mixture. The crystal lies within 5 meV per atom of the lowest other listed structure in that potential, which counts as a tie.", "In each potential, the lowest mixture is 53% Hg₃Cl₅ (from Alexandria, space group P-1) and 47% Hg₂Cl₅ (from Alexandria, space group C2/c), by atoms. In each potential, the formula's lowest other listed structure is HgCl₂ (structure by analogy, space group Cmc2_1).", "In PET-OMat and MACE-MPA-0, which learned PBE, the volume is at least 17% larger than in PET-MAD and PET-OMATPES, which learned r²SCAN, where about 2% is usual. This crystal's bonds form no network in three dimensions. If its parts are held together only weakly, the volume can be far off, since the energy then changes little with the gaps between them and no potential has dispersion.", "Relaxing the crystal took 33 steps in PET-MAD, 38 steps in PET-OMATPES (from PET-MAD's result), 54 steps in PET-OMat and 66 steps in MACE-MPA-0."]}, "run_times": {"this_calculation": ["The learned potentials MACE-MPA-0, PET-MAD, PET-OMat and PET-OMATPES, relaxation in each, 9 runs: from 26 s (3 atoms) to 69 s (14 atoms) on 4 vCPUs, summing to 6.2 min."]}}